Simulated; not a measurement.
{"formula": "MgTa2O6", "space_group": "Pbcn", "property": "electronic permittivity and Born charges", "method": {"name": "HSE06 perturbation theory, with the ions held, on the structure from r²SCAN", "program": "dft", "known_error": "In our tests of HSE06 on 19 crystals without moments, the electronic permittivity was typically 2% from the measured one, and at worst 35% too low."}, "notes": ["The indices and the reflectance, at normal incidence, hold well below the gap and above the vibrations, and the polarisability is by Clausius and Mossotti's relation. A single permittivity is a mean over directions, and the single index and the reflectance follow from the mean electronic permittivity. The principal indices are listed lowest first, and the birefringence is their spread.", "Tensors have x along a and y in the plane of a and b, and a Born tensor is that of the atom at its site's listed position, with a row for each direction of the field. An element's sites are numbered in the structure's order.", "The structure's stability wasn't tested in HSE06.", "The values leave out spin–orbit coupling.", "The remaining notes are on the crystal's structure and ground state.", "In a wide-gap oxide of Ti, V, Nb, Ta, Mo or W, the gap in r²SCAN is typically 0 to 15% below the measured edge of absorption, by our tests."], "structure": {"cell": {"a": 14.19, "b": 5.713, "c": 5.038}, "sites": [["Mg", "4c", 0, 0.1606, 0.25], ["Ta", "8d", 0.1598, 0.3215, 0.7424], ["O", "8d", 0.0793, 0.1155, 0.5902], ["O", "8d", 0.0962, 0.3952, 0.0712], ["O", "8d", 0.2442, 0.3745, 0.4176]], "relaxed_in": "r²SCAN", "starting_structure": "a guess, made by putting other elements into another crystal's structure, and relaxing or resizing it with learned potentials"}, "values": {"electronic_permittivity": 3.99, "refractive_index": 2.0, "principal_refractive_indices": [1.93, 1.983, 2.074], "birefringence": 0.145, "reflectance_below_the_gap": 0.111, "electronic_polarisability_Å3_per_formula_unit": 12.2, "electronic_permittivity_tensor": [[3.72, 0, 0], [0, 3.93, 0], [0, 0, 4.3]], "born_charges_e": [{"site": "Mg", "mean": 2.65, "tensor": [[3.25, 0, 0.04], [0, 2.43, 0], [0, 0, 2.26]]}, {"site": "Ta", "mean": 5.71, "tensor": [[4.78, 0.04, 0.31], [-0.66, 5.66, 0.55], [0.21, -0.68, 6.7]]}, {"site": "O1", "mean": -2.13, "tensor": [[-2.38, -0.99, -0.67], [-1.02, -2.31, -0.65], [-0.62, -0.43, -1.71]]}, {"site": "O2", "mean": -2.41, "tensor": [[-1.72, -0.33, 0.41], [-0.23, -2.27, -0.93], [0.54, -1.03, -3.23]]}, {"site": "O3", "mean": -2.5, "tensor": [[-2.3, 0.9, 0.96], [1.24, -2.29, -0.27], [1.17, -0.05, -2.9]]}]}, "measured": ["Measured on MgTa2O6 (P42/mnm): refractive index 2.18 (along c, direct focusing in a polarizing microscope)."], "ground_state": {"method": "r²SCAN", "program": "dft", "energy_above_hull_meV_per_atom": 0, "magnetic_order": "none"}, "run_times": {"this_property": ["HSE06 single point (36 atoms, 9 k-points): 23 s on 16 vCPUs (AMD EPYC).", "HSE06 DFPT permittivity and Born charges with their ground state (36 atoms, 9 k-points, further k-points of its own for the field's response): 99 s on 16 vCPUs (AMD EPYC).", "Together these used 33 vCPU-minutes."]}}